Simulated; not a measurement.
{"series": "Ions by the loss of Et from InMeₙEt, in the gas", "what_changes": "the number of Me ligands, n", "about": "These values are gathered from the members' own records, and the series may have further members that aren't given here. A pair of members is compared in the methods that have both. The methods disagree on it if two put it in opposite orders, each by more than any stated margin, and it's otherwise too close to tell if one is within that margin. Signs are counted likewise. A percentage is null where the mean size is within the margin. Agreement between methods doesn't show that they're right.", "quantities": [{"quantity": "the threshold at 0 K of dissociative attachment, with the electron on what is lost, in eV", "methods_and_checks": ["A threshold is the least energy that an electron has to bring for the parts at rest, with no barrier or resonance calculated, and a negative one means that the step gives out energy. Single points in PySCF, in a triple-zeta basis with diffuse functions (quadruple zeta for CCSD(T)), on ωB97X-D3(BJ) structures, with a shared spin–orbit shift and, unless the value is vertical, zero-point energy. A member may never have been made. Each ion has the lowest form that any start reached. Other isomers weren't searched for, and may lie lower. Thresholds of attachment aren't checked against measurements."], "members": [{"member": "e⁻ + InEt → In + C2H5⁻", "ωB97M-V": 2.17, "PBE0-D3(BJ)": 2.24, "r²SCAN-D4": 2.16, "B2GP-PLYP-D3(BJ)": 2.28, "CCSD(T)": 2.18}, {"member": "e⁻ + InMeEt → InMe + C2H5⁻", "ωB97M-V": 1.13, "PBE0-D3(BJ)": 1.27, "r²SCAN-D4": 1.28, "B2GP-PLYP-D3(BJ)": 1.16, "CCSD(T)": 1.07}, {"member": "e⁻ + InMe2Et → InMe2 + C2H5⁻", "ωB97M-V": 2.73, "PBE0-D3(BJ)": 2.73, "r²SCAN-D4": 2.6, "B2GP-PLYP-D3(BJ)": 2.76, "CCSD(T)": 2.74}], "agreement": {"margin": 0.05, "all methods": {"on_each_member's_sign": {"agree": 3, "disagree": 0}, "on_each_pair's_order": {"agree": 3, "disagree": 0}}, "PBE0-D3(BJ) against ωB97M-V": {"on_each_member's_sign": {"agree": 3, "disagree": 0}, "on_each_pair's_order": {"agree": 3, "disagree": 0}, "mean_difference": 0.07, "mean_absolute_difference_as_percent_of_the_mean_size": 3.5, "mean_absolute_difference_in_changes_between_members_as_percent_of_their_mean_size": 8.8}, "r²SCAN-D4 against ωB97M-V": {"on_each_member's_sign": {"agree": 3, "disagree": 0}, "on_each_pair's_order": {"agree": 3, "disagree": 0}, "mean_difference": 0.00333, "mean_absolute_difference_as_percent_of_the_mean_size": 4.8, "mean_absolute_difference_in_changes_between_members_as_percent_of_their_mean_size": 17.5}, "B2GP-PLYP-D3(BJ) against ωB97M-V": {"on_each_member's_sign": {"agree": 3, "disagree": 0}, "on_each_pair's_order": {"agree": 3, "disagree": 0}, "mean_difference": 0.0567, "mean_absolute_difference_as_percent_of_the_mean_size": 2.8, "mean_absolute_difference_in_changes_between_members_as_percent_of_their_mean_size": 5.0}, "CCSD(T) against ωB97M-V": {"on_each_member's_sign": {"agree": 3, "disagree": 0}, "on_each_pair's_order": {"agree": 3, "disagree": 0}, "mean_difference": -0.0133, "mean_absolute_difference_as_percent_of_the_mean_size": 1.3, "mean_absolute_difference_in_changes_between_members_as_percent_of_their_mean_size": 4.4}}}, {"quantity": "the threshold at 0 K of dissociative ionisation, in eV", "methods_and_checks": ["A threshold is the least energy that an electron has to bring for the parts at rest, with no barrier or resonance calculated, and a negative one means that the step gives out energy. Single points in PySCF, in a triple-zeta basis with diffuse functions (quadruple zeta for CCSD(T)), on ωB97X-D3(BJ) structures, with a shared spin–orbit shift and, unless the value is vertical, zero-point energy. A member may never have been made. Each ion has the lowest form that any start reached. Other isomers weren't searched for, and may lie lower. The check that follows covers only the members that are marked as within it. On 16 measured thresholds of dissociative ionisation (of halomethanes, three hydrides and three carbonyls), ωB97M-V is off by a mean of 0.25 eV (2.1%), which passes the limit of 3% that was set beforehand, as do its trends."], "members": [{"member": "e⁻ + InEt → In⁺ + C2H5 + 2 e⁻", "ωB97M-V": 7.69, "PBE0-D3(BJ)": 7.67, "r²SCAN-D4": 7.63, "B2GP-PLYP-D3(BJ)": 7.67, "CCSD(T)": 7.71}, {"member": "e⁻ + InMeEt → InMe⁺ + C2H5 + 2 e⁻", "ωB97M-V": 8.3, "PBE0-D3(BJ)": 8.17, "r²SCAN-D4": 8.1, "B2GP-PLYP-D3(BJ)": 8.14, "CCSD(T)": 8.26}, {"member": "e⁻ + InMe2Et → InMe2⁺ + C2H5 + 2 e⁻", "ωB97M-V": 8.31, "PBE0-D3(BJ)": 8.15, "r²SCAN-D4": 8.06, "B2GP-PLYP-D3(BJ)": 8.2, "CCSD(T)": 8.36}], "agreement": {"margin": 0.05, "all methods": {"on_each_member's_sign": {"agree": 3, "disagree": 0}, "on_each_pair's_order": {"agree": 2, "disagree": 0, "too_close_to_tell": 1}}, "PBE0-D3(BJ) against ωB97M-V": {"on_each_member's_sign": {"agree": 3, "disagree": 0}, "on_each_pair's_order": {"agree": 2, "disagree": 0, "too_close_to_tell": 1}, "mean_difference": -0.103, "mean_absolute_difference_as_percent_of_the_mean_size": 1.3, "mean_absolute_difference_in_changes_between_members_as_percent_of_their_mean_size": 22.6}, "r²SCAN-D4 against ωB97M-V": {"on_each_member's_sign": {"agree": 3, "disagree": 0}, "on_each_pair's_order": {"agree": 2, "disagree": 0, "too_close_to_tell": 1}, "mean_difference": -0.17, "mean_absolute_difference_as_percent_of_the_mean_size": 2.1, "mean_absolute_difference_in_changes_between_members_as_percent_of_their_mean_size": 30.6}, "B2GP-PLYP-D3(BJ) against ωB97M-V": {"on_each_member's_sign": {"agree": 3, "disagree": 0}, "on_each_pair's_order": {"agree": 2, "disagree": 0, "too_close_to_tell": 1}, "mean_difference": -0.0967, "mean_absolute_difference_as_percent_of_the_mean_size": 1.2, "mean_absolute_difference_in_changes_between_members_as_percent_of_their_mean_size": 22.6}, "CCSD(T) against ωB97M-V": {"on_each_member's_sign": {"agree": 3, "disagree": 0}, "on_each_pair's_order": {"agree": 2, "disagree": 0, "too_close_to_tell": 1}, "mean_difference": 0.01, "mean_absolute_difference_as_percent_of_the_mean_size": 0.5, "mean_absolute_difference_in_changes_between_members_as_percent_of_their_mean_size": 14.5}}}, {"quantity": "the threshold at 0 K of dissociative attachment, with the electron on what remains, in eV", "methods_and_checks": ["A threshold is the least energy that an electron has to bring for the parts at rest, with no barrier or resonance calculated, and a negative one means that the step gives out energy. Single points in PySCF, in a triple-zeta basis with diffuse functions (quadruple zeta for CCSD(T)), on ωB97X-D3(BJ) structures, with a shared spin–orbit shift and, unless the value is vertical, zero-point energy. A member may never have been made. Each ion has the lowest form that any start reached. Other isomers weren't searched for, and may lie lower. Thresholds of attachment aren't checked against measurements."], "members": [{"member": "e⁻ + InEt → In⁻ + C2H5", "note": "One determinant may give only part of the spin–orbit lowering of the free In⁻, so thresholds that produce it may be too high.", "ωB97M-V": 1.69, "PBE0-D3(BJ)": 1.48, "r²SCAN-D4": 1.27, "B2GP-PLYP-D3(BJ)": 1.7, "CCSD(T)": 1.65}, {"member": "e⁻ + InMeEt → InMe⁻ + C2H5", "ωB97M-V": 0.79, "PBE0-D3(BJ)": 0.66, "r²SCAN-D4": 0.54, "B2GP-PLYP-D3(BJ)": 0.71, "CCSD(T)": 0.69}, {"member": "e⁻ + InMe2Et → InMe2⁻ + C2H5", "ωB97M-V": 1.26, "PBE0-D3(BJ)": 1.19, "r²SCAN-D4": 0.99, "B2GP-PLYP-D3(BJ)": 1.18, "CCSD(T)": 1.19}], "agreement": {"margin": 0.05, "all methods": {"on_each_member's_sign": {"agree": 3, "disagree": 0}, "on_each_pair's_order": {"agree": 3, "disagree": 0}}, "PBE0-D3(BJ) against ωB97M-V": {"on_each_member's_sign": {"agree": 3, "disagree": 0}, "on_each_pair's_order": {"agree": 3, "disagree": 0}, "mean_difference": -0.137, "mean_absolute_difference_as_percent_of_the_mean_size": 11.0, "mean_absolute_difference_in_changes_between_members_as_percent_of_their_mean_size": 15.6}, "r²SCAN-D4 against ωB97M-V": {"on_each_member's_sign": {"agree": 3, "disagree": 0}, "on_each_pair's_order": {"agree": 3, "disagree": 0}, "mean_difference": -0.313, "mean_absolute_difference_as_percent_of_the_mean_size": 25.1, "mean_absolute_difference_in_changes_between_members_as_percent_of_their_mean_size": 18.9}, "B2GP-PLYP-D3(BJ) against ωB97M-V": {"on_each_member's_sign": {"agree": 3, "disagree": 0}, "on_each_pair's_order": {"agree": 3, "disagree": 0}, "mean_difference": -0.05, "mean_absolute_difference_as_percent_of_the_mean_size": 4.5, "mean_absolute_difference_in_changes_between_members_as_percent_of_their_mean_size": 10.0}, "CCSD(T) against ωB97M-V": {"on_each_member's_sign": {"agree": 3, "disagree": 0}, "on_each_pair's_order": {"agree": 3, "disagree": 0}, "mean_difference": -0.07, "mean_absolute_difference_as_percent_of_the_mean_size": 5.6, "mean_absolute_difference_in_changes_between_members_as_percent_of_their_mean_size": 6.7}}}]}